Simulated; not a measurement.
{"formula": "SmVO4", "space_group": "I4_1/amd", "property": "Seebeck coefficient against doping and temperature", "of": {"carriers": "holes"}, "method": {"name": "Boltzmann equation at a constant relaxation time, on r²SCAN's bands with spin–orbit coupling", "program": "VASP 6.6.1 and BoltzTraP2 26.3.1", "known_error": "In our only tests with gaps over 1 eV in r²SCAN, on three oxides and TiCoSb, whose gaps reach 2.2 eV, it fell short of all 14 measured coefficients, typically by a third."}, "notes": ["The bands are VASP's, with its own PAW files, since our DFT code can't give spin–orbit coupling with the PAW files that we made to hold 4f in the core. So their gap without the coupling can differ from the ground state's.", "BoltzTraP2 interpolated the bands from 104 k-points that symmetry leaves distinct, and misses further points near the edges by about 1 meV.", "Each mass is that of one parabolic band with as many holes and the same conductivity or Seebeck coefficient.", "The values without an axis are for grains of all orientations side by side.", "While one sign of carrier conducts, the coefficient depends on how the relaxation time changes with energy, and not on its length. The second set of values has scattering in proportion to the density of states, which in doped crystals missed measurements by more, nearly always falling short, and sometimes had the wrong sign.", "Doping only moves the Fermi level in the static crystal's bands, which is crude at 10²¹ per cm³. Phonon drag and polarons are left out, and whether the crystal can be so doped or so heated isn't calculated.", "The remaining notes are on the crystal's structure and ground state.", "Sm is calculated as trivalent, with its 4f electrons held in the core, so their moment and levels are left out. Its PAW file is pslibrary's, regenerated with an added f projector that was set by agreement with VASP.", "Sm's empty 4f level may really lie below the conduction band, and narrow the gap.", "The gap in r²SCAN is usually too narrow, unless a real 4f level lies inside it."], "caution": "Some of these results are doubtful; see the notes after them.", "values": {"net_doping_per_cm3": [1e+18, 1e+19, 1e+20, 1e+21], "seebeck_coefficient_microvolt_per_K": {"300 K": [761, 563, 367, 184], "600 K": [852, 653, 455, 260], "900 K": [886, 688, 490, 292]}, "seebeck_coefficient_with_scattering_by_density_of_states_microvolt_per_K": {"300 K": [697, 499, 303, 131], "600 K": [803, 605, 408, 220], "900 K": [857, 659, 461, 267]}, "seebeck_coefficient_by_axis_microvolt_per_K": {"a": {"300 K": [753, 555, 359, 177], "600 K": [841, 643, 445, 250], "900 K": [879, 681, 482, 285]}, "c": {"300 K": [794, 596, 398, 212], "600 K": [881, 682, 484, 286], "900 K": [905, 706, 508, 308]}}, "conductivity_over_relaxation_time_1e18_per_ohm_m_s": {"300 K": [0.0067, 0.067, 0.67, 6.9], "600 K": [0.007, 0.07, 0.7, 7.0], "900 K": [0.0068, 0.068, 0.68, 6.8]}, "conductivity_over_relaxation_time_by_axis_1e18_per_ohm_m_s": {"a": {"300 K": [0.008, 0.08, 0.8, 8.1], "600 K": [0.0077, 0.077, 0.77, 7.7], "900 K": [0.0072, 0.072, 0.72, 7.1]}, "c": {"300 K": [0.004, 0.04, 0.41, 4.6], "600 K": [0.0054, 0.054, 0.55, 5.7], "900 K": [0.0059, 0.059, 0.59, 6.0]}}, "fermi_level_below_the_valence_band_top_eV": {"300 K": [-0.16, -0.1, -0.04, 0.04], "600 K": [-0.38, -0.26, -0.14, -0.01], "900 K": [-0.61, -0.44, -0.26, -0.07]}, "conductivity_mass_in_electron_masses": {"300 K": [4.2, 4.2, 4.2, 4.1], "600 K": [4.0, 4.0, 4.0, 4.0], "900 K": [4.2, 4.2, 4.2, 4.2]}, "seebeck_mass_in_electron_masses": {"300 K": [8.0, 8.0, 8.0, 8.4], "600 K": [8.0, 8.0, 8.0, 7.9], "900 K": [7.0, 7.0, 7.0, 6.8]}, "highest_power_factor_over_relaxation_time_1e10_W_per_m_K2_s": {"300 K": 24, "600 K": 48, "900 K": 58}, "doping_at_that_power_factor_per_cm3": {"300 K": 1e+21, "600 K": 1e+21, "900 K": 1e+21}, "seebeck_coefficient_at_that_power_factor_microvolt_per_K": {"300 K": 184, "600 K": 260, "900 K": 292}, "gap_of_these_bands_eV": 3.36}, "structure": {"origin_choice": 2, "cell": {"a": 7.271, "c": 6.369}, "sites": [["Sm", "4a", 0, 0.75, 0.125], ["V", "4b", 0, 0.25, 0.375], ["O", "16h", 0, 0.069, 0.204]], "relaxed_in": "r²SCAN", "starting_structure": "a measured one from the Crystallography Open Database"}, "ground_state": {"method": "r²SCAN", "program": "our DFT code", "energy_above_hull_meV_per_atom": 0, "magnetic_order_without_4f_moments": "none"}, "notes_on_the_results": {"notes": ["The bands have a gap of 3.36 eV, against a gap of 3.36 eV without spin–orbit coupling. The 4f electrons of Sm are held in the core. That leaves out their moments, which would scatter the carriers, and their levels, which may lie in the gap and trap them.", "Within 0.3 eV of their top, the valence bands have maxima at Γ (one valley), at a point near k = (0, 0, 0.38) (2 valleys, 0.07 eV lower) and at a point near k = (0, 0, 0.45) (2 valleys, 0.11 eV lower). Here k is in the reciprocal axes of the conventional cell. Valleys with a barrier of under 15 meV between them count as one.", "The highest power factor is sought among the dopings of 10¹⁷ to 10²¹ per cm³ that give the coefficient the carriers' own sign, and leave the Fermi level within 0.5 eV of the gap. At 300, 600 and 900 K it is still rising at one of those limits."]}, "run_times": {"this_property": ["VASP, r²SCAN single point, 2 runs (12 atoms): 84 s (3×3×3 k-mesh, light settings) and 3.8 min (5×5×5 k-mesh) on 4 vCPUs (AMD EPYC).", "VASP, r²SCAN single point with band energies (12 atoms, 4×4×4 k-mesh, bands at 79 k-points): 11 min on 4 vCPUs (AMD EPYC).", "VASP, r²SCAN+SOC single point with band energies, 2 runs (12 atoms, 4×4×4 k-mesh): 9.7 min (bands at 30 k-points) and 15 min (bands at 102 k-points) on 16 vCPUs (AMD EPYC).", "BoltzTraP2, band interpolation and Boltzmann transport (12 atoms, 12 bands, 104 irreducible k-points): 5 s on 4 vCPUs (Intel Xeon).", "BoltzTraP2, band interpolation and search for valleys (12 atoms, 12 bands, 104 irreducible k-points): 2 s on 4 vCPUs (Intel Xeon).", "Together these used 7.7 vCPU-hours."]}}